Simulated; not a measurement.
{"formula": "Sc5Si3", "space_group": "I4/mcm", "property": "plasma frequency and Fermi velocity", "method": {"name": "r²SCAN", "program": "The DFT code and BoltzTraP2 26.3.1", "known_error": "In our tests on 28 metals, its plasma frequencies missed the measured ones by 13% in the median and were mostly too high, most of all in the magnets Fe and FeSn, at 1.7 and 2.6 times the measured."}, "notes": ["BoltzTraP2 interpolated the bands from 468 irreducible k-points. The sums over the Fermi surface are at 300 K, without spin–orbit coupling. The plasma frequency is Drude's, unscreened. All electrons are taken to have one mean free path λ, which isn't calculated. Correlations that make electrons heavier are left out.", "These are the figures of the magnetic order that is given, and can change much with that order."], "caution": "The crystal's structure or ground state is in some doubt; see the notes after the results.", "values": {"plasma_frequency_eV": 1.78, "rms_fermi_velocity_1e5_m_per_s": 1.81, "resistivity_times_mean_free_path_1e-16_ohm_m2": 32.0, "lowest_plasma_frequency_eV": 1.54, "highest_plasma_frequency_eV": 2.17, "resistivity_times_mean_free_path_along_best_axis_1e-16_ohm_m2": 25.6, "resistivity_times_mean_free_path_along_worst_axis_1e-16_ohm_m2": 36.6, "spin_polarisation_of_current_percent": 10}, "structure": {"cell": {"a": 10.64, "c": 5.433}, "sites": [["Sc", "4b", 0, 0.5, 0.25], ["Sc", "16k", 0.0821, 0.2152, 0], ["Si", "4a", 0, 0, 0.25], ["Si", "8h", 0.1591, 0.6591, 0]], "relaxed_in": "r²SCAN", "starting_structure": "a calculated one from the Alexandria database"}, "ground_state": {"method": "r²SCAN", "program": "dft", "energy_above_hull_meV_per_atom": 52, "magnetic_order": "ferromagnetic"}, "notes_on_the_results": {"notes": ["The plasma frequency is 1.54 eV in the ab plane and 2.17 along c, with a root mean square of 1.78.", "The resistivity times λ is 36.6 × 10⁻¹⁶ Ω m² in the ab plane and 25.6 along c, with a harmonic mean of 32.0.", "The mean plasma frequency is 1.32 eV for the majority spin and 1.19 eV for the minority spin, which add in squares. In these sums the two spins have 0.49 and 0.23 states per eV and atom, with root-mean-square velocities of 1.62 and 2.15 × 10⁵ m/s. With one relaxation time, the current's spin polarisation is 10%, in favour of the majority spin.", "The remaining notes are on the crystal's structure and ground state.", "The crystal lies 52 meV per atom above another structure of this formula, one from the Materials Project in space group P6_3/mcm.", "DFT often gives a metal weak moments that the real one lacks, so this one's may not be real."]}, "run_times": {"this_property": ["r²SCAN single point with band energies, 7 runs (16 atoms, 320 k-points, spin-polarised): from 29 s (bands at 42 k-points) to 66 s (bands at 320 k-points) on 16 vCPUs (AMD EPYC), summing to 6.0 min.", "BoltzTraP2, band interpolation and Boltzmann transport, 4 runs (16 atoms): from 6 s (18 bands, 84 irreducible k-points) to 7 s (17 bands, 42 irreducible k-points) on 4 vCPUs (AMD EPYC), summing to 25 s.", "Together these used 98 vCPU-minutes."]}}